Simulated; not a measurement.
{"formula": "Ca3PdSb2", "space_group": "Pnma", "property": "effective masses", "method": {"name": "r²SCAN+rVV10 without spin–orbit coupling or phonons, as the bare bands' conductivity masses, averaged over each edge's carriers at 300 K", "program": "The DFT code and BoltzTraP2 26.3.1"}, "notes": ["A carrier's mass is the harmonic mean over directions.", "The distance to the next band is the least at one k-point, among the states within 0.1 eV of the edge.", "Spin–orbit coupling on its heavy atoms can change the masses markedly.", "Coordinates of k are in the reciprocal axes of the conventional cell.", "The remaining notes are on the crystal's structure and ground state.", "Without spin–orbit coupling, a narrow gap in r²SCAN+rVV10 of a compound of Sb, Te, Hg or Tl can be too wide as well as too narrow."], "caution": "Some of these results are doubtful; see the notes after them.", "values": {"electron_mass_mₑ": 0.61, "electron_masses_by_direction_mₑ": {"along c": 0.53, "along b": 0.61, "along a": 0.73}, "electron_density_of_states_mass_mₑ": 0.91, "effective_density_of_conduction_states_at_300_K_per_cm3": 2.2e+19, "conduction_bottom_at": "near k = (0.42, 0, 0)", "distance_to_the_next_conduction_band_eV": 0.0, "hole_mass_mₑ": 0.47, "hole_masses_by_direction_mₑ": {"along b": 0.17, "along a": 2.1, "along c": 20}, "hole_density_of_states_mass_mₑ": 1.9, "effective_density_of_valence_states_at_300_K_per_cm3": 6.3e+19, "valence_top_at": "Γ", "distance_to_the_next_valence_band_eV": 0.0}, "structure": {"cell": {"a": 12.249, "b": 4.56, "c": 11.783}, "sites": [["Ca", "4c", 0.0517, 0.25, 0.1229], ["Ca", "4c", 0.2287, 0.25, 0.799], ["Ca", "4c", 0.3805, 0.25, 0.0512], ["Pd", "4c", 0.1238, 0.25, 0.3669], ["Sb", "4c", 0.3071, 0.25, 0.4982], ["Sb", "4c", 0.492, 0.25, 0.8082]], "relaxed_in": "r²SCAN+rVV10", "starting_structure": "a calculated one from the Alexandria database"}, "ground_state": {"method": "r²SCAN+rVV10", "program": "dft", "energy_above_hull_meV_per_atom": 0, "magnetic_order": "none"}, "notes_on_the_results": {"notes": ["The gap of these bands, 0.34 eV, is well under HSE06's with spin–orbit coupling, 0.58, so a light band's mass is probably too light.", "The remaining notes are on the crystal's structure and ground state.", "The ground state's band edges weren't searched for again with spin–orbit coupling, so its gap with that may be too wide."], "on_the_method": {"known_error": "These bands' gap is far from HSE06's, which our tests don't cover, and a light band's mass can then be off by a factor of two or more."}}, "run_times": {"this_property": ["r²SCAN+rVV10 single point with band energies, 7 runs (24 atoms, 40 k-points): from 8 s (bands at 2 k-points) to 3.0 min (bands at 320 k-points) on 16 vCPUs, summing to 7.7 min.", "BoltzTraP2, band interpolation and Boltzmann transport (24 atoms, 9 bands, 629 irreducible k-points): 8 s on 4 vCPUs (Intel Xeon).", "Together these used 2.1 vCPU-hours."]}}